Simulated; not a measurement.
{"formula": "Y3CrAl3Si2", "space_group": "P-62m", "property": "magnetic moments under pressure", "method": {"name": "r²SCAN, from cells of slightly less and more volume with the shape and atoms relaxed, at 0 K", "program": "dft", "known_error": "In our tests of r²SCAN on three strongly magnetic metals, the net moment's fall with pressure was within 12% of the measured one in two of them, but three times too small in YFe₂, and in 29 crystals whose d ln m/d ln V was 1 or more, another meta-GGA found no magnetic order in half, and typically differed by a factor of two in the rest."}, "notes": ["The remaining notes are on the crystal's structure and ground state.", "r²SCAN puts the magnetic metals Cr, Fe and Co too low in energy beside many of their compounds, so one that has been made can seem unstable, most of all where that element is among its competing phases.", "r²SCAN can give a metal moments that are too large, or that the real one lacks, and can choose the wrong order."], "caution": "The crystal's structure or ground state is in some doubt; see the notes after the results.", "values": {"log_moment_slope_with_log_volume": 0.89, "hydrostatic_bulk_modulus_GPa": 90.5}, "structure": {"cell": {"a": 6.905, "c": 4.273}, "sites": [["Y", "3f", 0.4174, 0, 0], ["Cr", "1a", 0, 0, 0], ["Al", "3g", 0.759, 0, 0.5], ["Si", "2d", "1/3", "2/3", 0.5]], "relaxed_in": "r²SCAN", "starting_structure": "a calculated one from the Alexandria database"}, "ground_state": {"method": "r²SCAN", "program": "dft", "energy_above_hull_meV_per_atom": 14, "magnetic_order": "antiferromagnetic", "kind_of_order_is_decided_in_this_method": false}, "notes_on_the_results": {"notes": ["With 2% less and more volume (steps of 0.02 in ln V), and the shape and atoms relaxed, in the same magnetic order, the pressure changes by +1.88 and −1.74 GPa, which is a bulk modulus of 90.5 GPa. Each 1% of volume changes a by 0.36% and c by 0.28%.", "The integral of the spin density's size, which is 0.50 μB per atom, changes by −1.81% when squeezed and by +1.75% when stretched, so d ln m/d ln V is 0.89.", "The remaining notes are on the crystal's structure and ground state.", "The magnetic order is undecided, since the lowest states are too close to rank with confidence."]}, "run_times": {"this_property": ["r²SCAN relaxation in a fixed cell, 6 runs (18 atoms, 240 k-points, spin-polarised): from 31 s to 42 s (both of those: 4 steps) on 16 vCPUs, summing to 3.5 min."]}}